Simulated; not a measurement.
{"series": "Core levels after a step on amorphous InGaZnO₄ with 6.9 OH per nm²: first GaL₃ binds at O–H and loses L as HL; and in this step H₂O replaces the grafted group's L with OH, releasing HL", "what_changes": "the ligand L", "about": "These values are gathered from the members' own records, and the series may have further members that aren't given here. A pair of members is compared in the methods that have both. The methods disagree on it if two put it in opposite orders, each by more than any stated margin, and it's otherwise too close to tell if one is within that margin. Signs are counted likewise. A percentage is null where the mean size is within the margin. Agreement between methods doesn't show that they're right.", "quantities": [{"quantity": "Ga 2p3/2 binding energy from the clean face's vacuum level, in eV", "methods_and_checks": ["Plane-wave PAW DFT in VASP 6.6.1, as the difference of total energies with and without a core hole, corrected on a surface for the hole's periodic images. Each functional takes the same structure, which r²SCAN+rVV10 in our DFT code relaxed, mostly from a learned potential's proposal. Each element's binding energies are tied to one measured line, so the functionals' agreement on their size shows little, and it's their changes between members that test them. The runs have a frozen core, and on our test molecules r²SCAN's 2p shifts of Al, Si, P and S were on average 6 to 7% larger than all-electron PySCF's, by up to 0.6 eV, and some metals' were off by as large a share or more. A small shift whose initial- and final-state parts nearly cancel can be off by a larger one. A member with unlike atoms of an element gives the sort that its note names. Unless the quantity names an element, that atom can be of another element from one member to the next, as the one that binds comes first. Outside metals each face has its own zero, its vacuum level, so a change of binding energy between faces includes that of their potentials, and spectra wouldn't show it as it stands. Members can differ in their site and coverage, and their own records have the known errors."], "members": [{"member": "Et", "note": "2p3/2 of Ga in C2H6GaO, bonded to O and C, and to 2 O of the surface; its own record has a doubt; its sort is unchecked against measurements", "r²SCAN": 1122.01, "HSE06": 1122.11, "PBEsol": 1121.86}, {"member": "Me", "note": "2p3/2 of Ga in CH4GaO, bonded to C and O, and to 2 O of the surface; its own record has a doubt; its sort is unchecked against measurements", "r²SCAN": 1122.44, "HSE06": 1122.55, "PBEsol": 1122.27}, {"member": "NMe₂", "note": "2p3/2 of Ga in C2H7GaNO, bonded to O and N, and to 2 O of the surface; its sort is unchecked against measurements", "r²SCAN": 1122.42, "HSE06": 1122.57, "PBEsol": 1122.2}], "agreement": {"margin": 0.1, "all methods": {"on_each_member's_sign": {"agree": 3, "disagree": 0}, "on_each_pair's_order": {"agree": 2, "disagree": 0, "too_close_to_tell": 1}}, "HSE06 against r²SCAN": {"on_each_member's_sign": {"agree": 3, "disagree": 0}, "on_each_pair's_order": {"agree": 2, "disagree": 0, "too_close_to_tell": 1}, "mean_difference": 0.12, "mean_absolute_difference_as_percent_of_the_mean_size": 0.0, "mean_absolute_difference_in_changes_between_members_as_percent_of_their_mean_size": 11.6}, "PBEsol against r²SCAN": {"on_each_member's_sign": {"agree": 3, "disagree": 0}, "on_each_pair's_order": {"agree": 2, "disagree": 0, "too_close_to_tell": 1}, "mean_difference": -0.18, "mean_absolute_difference_as_percent_of_the_mean_size": 0.0, "mean_absolute_difference_in_changes_between_members_as_percent_of_their_mean_size": 16.3}}}, {"quantity": "O 1s binding energy from the clean face's vacuum level, in eV", "methods_and_checks": ["Plane-wave PAW DFT in VASP 6.6.1, as the difference of total energies with and without a core hole, corrected on a surface for the hole's periodic images. Each functional takes the same structure, which r²SCAN+rVV10 in our DFT code relaxed, mostly from a learned potential's proposal. Each element's binding energies are tied to one measured line, so the functionals' agreement on their size shows little, and it's their changes between members that test them. The runs have a frozen core, and on our test molecules r²SCAN's 2p shifts of Al, Si, P and S were on average 6 to 7% larger than all-electron PySCF's, by up to 0.6 eV, and some metals' were off by as large a share or more. A small shift whose initial- and final-state parts nearly cancel can be off by a larger one. A member with unlike atoms of an element gives the sort that its note names. Unless the quantity names an element, that atom can be of another element from one member to the next, as the one that binds comes first. Outside metals each face has its own zero, its vacuum level, so a change of binding energy between faces includes that of their potentials, and spectra wouldn't show it as it stands. Members can differ in their site and coverage, and their own records have the known errors."], "members": [{"member": "Et", "note": "1s of O in C2H6GaO, bonded to H and Ga, and to Ga of the surface; its own record has a doubt; its sort is unchecked against measurements", "r²SCAN": 536.31, "HSE06": 536.3, "PBEsol": 536.3}, {"member": "Me", "note": "1s of O in CH4GaO, bonded to H and Ga, and to Ga of the surface; its own record has a doubt; its sort is unchecked against measurements", "r²SCAN": 537.67, "HSE06": 537.69, "PBEsol": 537.59}, {"member": "NMe₂", "note": "1s of O in C2H7GaNO, bonded to H and Ga; its sort is unchecked against measurements", "r²SCAN": 536.83, "HSE06": 536.85, "PBEsol": 536.8}], "agreement": {"margin": 0.1, "all methods": {"on_each_member's_sign": {"agree": 3, "disagree": 0}, "on_each_pair's_order": {"agree": 3, "disagree": 0}}, "HSE06 against r²SCAN": {"on_each_member's_sign": {"agree": 3, "disagree": 0}, "on_each_pair's_order": {"agree": 3, "disagree": 0}, "mean_difference": 0.01, "mean_absolute_difference_as_percent_of_the_mean_size": 0.0, "mean_absolute_difference_in_changes_between_members_as_percent_of_their_mean_size": 2.2}, "PBEsol against r²SCAN": {"on_each_member's_sign": {"agree": 3, "disagree": 0}, "on_each_pair's_order": {"agree": 3, "disagree": 0}, "mean_difference": -0.04, "mean_absolute_difference_as_percent_of_the_mean_size": 0.0, "mean_absolute_difference_in_changes_between_members_as_percent_of_their_mean_size": 5.1}}}, {"quantity": "C 1s binding energy from the clean face's vacuum level, in eV", "methods_and_checks": ["Plane-wave PAW DFT in VASP 6.6.1, as the difference of total energies with and without a core hole, corrected on a surface for the hole's periodic images. Each functional takes the same structure, which r²SCAN+rVV10 in our DFT code relaxed, mostly from a learned potential's proposal. Each element's binding energies are tied to one measured line, so the functionals' agreement on their size shows little, and it's their changes between members that test them. The runs have a frozen core, and on our test molecules r²SCAN's 2p shifts of Al, Si, P and S were on average 6 to 7% larger than all-electron PySCF's, by up to 0.6 eV, and some metals' were off by as large a share or more. A small shift whose initial- and final-state parts nearly cancel can be off by a larger one. A member with unlike atoms of an element gives the sort that its note names. Unless the quantity names an element, that atom can be of another element from one member to the next, as the one that binds comes first. Outside metals each face has its own zero, its vacuum level, so a change of binding energy between faces includes that of their potentials, and spectra wouldn't show it as it stands. Members can differ in their site and coverage, and their own records have the known errors."], "members": [{"member": "Et", "note": "1s of C in C2H6GaO, bonded to 2 H, C and Ga; its own record has a doubt; its sort is unchecked against measurements", "r²SCAN": 288.8, "HSE06": 288.85, "PBEsol": 288.91}, {"member": "Me", "note": "1s of C in CH4GaO, bonded to 3 H and Ga; its own record has a doubt; its sort is unchecked against measurements", "r²SCAN": 289.45, "HSE06": 289.52, "PBEsol": 289.48}, {"member": "NMe₂", "note": "1s of C in C2H7GaNO, bonded to 3 H and N; its sort is unchecked against measurements", "r²SCAN": 290.9, "HSE06": 290.98, "PBEsol": 290.81}], "agreement": {"margin": 0.1, "all methods": {"on_each_member's_sign": {"agree": 3, "disagree": 0}, "on_each_pair's_order": {"agree": 3, "disagree": 0}}, "HSE06 against r²SCAN": {"on_each_member's_sign": {"agree": 3, "disagree": 0}, "on_each_pair's_order": {"agree": 3, "disagree": 0}, "mean_difference": 0.0667, "mean_absolute_difference_as_percent_of_the_mean_size": 0.0, "mean_absolute_difference_in_changes_between_members_as_percent_of_their_mean_size": 1.4}, "PBEsol against r²SCAN": {"on_each_member's_sign": {"agree": 3, "disagree": 0}, "on_each_pair's_order": {"agree": 3, "disagree": 0}, "mean_difference": 0.0167, "mean_absolute_difference_as_percent_of_the_mean_size": 0.0, "mean_absolute_difference_in_changes_between_members_as_percent_of_their_mean_size": 9.5}}}, {"quantity": "shift from the substrate's own line, of a surface atom that the species has changed, in eV", "methods_and_checks": ["Plane-wave PAW DFT in VASP 6.6.1, as the difference of total energies with and without a core hole, corrected on a surface for the hole's periodic images. Each functional takes the same structure, which r²SCAN+rVV10 in our DFT code relaxed, mostly from a learned potential's proposal. Each element's binding energies are tied to one measured line, so the functionals' agreement on their size shows little, and it's their changes between members that test them. The runs have a frozen core, and on our test molecules r²SCAN's 2p shifts of Al, Si, P and S were on average 6 to 7% larger than all-electron PySCF's, by up to 0.6 eV, and some metals' were off by as large a share or more. A small shift whose initial- and final-state parts nearly cancel can be off by a larger one. A member with unlike atoms of an element gives the sort that its note names. Unless the quantity names an element, that atom can be of another element from one member to the next, as the one that binds comes first. Outside metals each face has its own zero, its vacuum level, so a change of binding energy between faces includes that of their potentials, and spectra wouldn't show it as it stands. Members can differ in their site and coverage, and their own records have the known errors."], "members": [{"member": "Et", "note": "1s of surface O bonded to Ga and In, and to Ga of the species; its own record has a doubt; its sort is unchecked against measurements", "r²SCAN": 0.37, "HSE06": 0.38, "PBEsol": 0.41}, {"member": "Me", "note": "1s of surface O bonded to Zn and Ga, and to Ga of the species; its own record has a doubt; its sort is unchecked against measurements", "r²SCAN": 0.54, "HSE06": 0.52, "PBEsol": 0.58}, {"member": "NMe₂", "note": "1s of surface O bonded to Ga, and to Ga of the species; its sort is unchecked against measurements", "r²SCAN": 0.41, "HSE06": 0.44, "PBEsol": 0.41}], "agreement": {"margin": 0.1, "all methods": {"on_each_member's_sign": {"agree": 3, "disagree": 0}, "on_each_pair's_order": {"agree": 1, "disagree": 0, "too_close_to_tell": 2}}, "HSE06 against r²SCAN": {"on_each_member's_sign": {"agree": 3, "disagree": 0}, "on_each_pair's_order": {"agree": 1, "disagree": 0, "too_close_to_tell": 2}, "mean_difference": 0.00667, "mean_absolute_difference_as_percent_of_the_mean_size": 4.5, "mean_absolute_difference_in_changes_between_members_as_percent_of_their_mean_size": 29.4}, "PBEsol against r²SCAN": {"on_each_member's_sign": {"agree": 3, "disagree": 0}, "on_each_pair's_order": {"agree": 2, "disagree": 0, "too_close_to_tell": 1}, "mean_difference": 0.0267, "mean_absolute_difference_as_percent_of_the_mean_size": 6.1, "mean_absolute_difference_in_changes_between_members_as_percent_of_their_mean_size": 23.5}}}]}